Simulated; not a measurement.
{"material": "amorphous Al₀.₉Ga₀.₁O₁.₅ on 4H-SiC", "family": "amorphous insulators on GaN and silicon carbide", "design": {"channel": "4H-SiC", "host": "Al", "guest": "Ga", "share": 0.1, "nitrogen": 0}, "what": "one cell of amorphous Al₀.₉Ga₀.₁O₁.₅", "formula": "Al45Ga5O75", "method": "Quenched from the melt with the learned potential PET-MAD, which also gave the vibrations, and relaxed with its cell in r²SCAN (our DFT code). The gap with vibrations is from one snapshot, so its difference from the gap at rest is noisy. A gap is at Γ. It passes over one filled level for every 20 anions, and up to as many empty ones that are spread over fewer than ten atoms. Our DFT code is version 0.2.0, and VASP is version 6.6.1, in our patched build r10. PET-MAD gives forces in two ways, as the gradient of its energy and by a quicker direct prediction, which needn't agree with it. This cell was quenched with the gradient, and the glasses in the method's own check against measurements with the direct forces. The optical permittivity is from r²SCAN in VASP.", "check_against_measurements": {"summary": "Barriers for holes were compared with 18 photoemission values from three groups, mostly of simple oxides on GaN. A change of insulator within one group's values was 0.63 eV off, against 1.03 eV for predicting no change, but among the metal oxides alone it was hardly better than predicting no change. Barriers for electrons failed the same check (1.6 eV off, no better than no change), and oxynitrides, the interface's own dipole and the other properties are unchecked.", "properties": {"barrier for holes": {"bar": "missed, with an error in a change of 0.63 eV, where 0.5 was allowed and predicting no change gives 1.03", "least_change_taken_as_resolved": "0.65 eV"}}, "failed": {"barrier for electrons": "an error in a change of 1.63 eV, against a bar of 0.50 and 1.60 for predicting no change"}}, "known_limit": "Against 12 measured cases on GaN and SiC, ten of this method's conduction edges were within about 0.8 eV, as often high as low. MgO's was about 3 eV too low, and that of an oxide of Al and Ti 1.5 eV too high. So a change in the barrier for electrons between insulators was no better than predicting none.", "caveats": ["By our own rule, a cell is partly crystallised if its cations' strongest Bragg peak is over half a perfect crystal's. Glassy ones have 0.15 to 0.4 of it, and some lie between.", "The hybrid's gaps of these glasses can miss those of real films by about 2 eV either way. Silica's is 9.9 eV against a measured 8.9 (Afanas'ev and Stesmans, 2000), and MgO's barriers on GaN are 2.3 eV for holes and 0.1 for electrons, against a measured 1.2 and 2.8 (Supardan and colleagues, 2019)."], "quench_ps": 13.8, "partly_crystallised": false, "density_g_cm3": 3.043, "optical_permittivity_zz": 2.672, "gap_ev": {"r2scan": 3.772, "hse06": 4.878, "dielectric_dependent_pbe0": 6.87, "dielectric_dependent_pbe0_with_vibrations": 6.43}, "cations": {"Al": {"anions_around": 4.356, "median_bond_angstrom": 1.798}, "Ga": {"anions_around": 4.0, "median_bond_angstrom": 1.86}}, "largest_force_left_ev_angstrom": 0.023, "structure_from_learned_potential": {"lattice_angstrom": [[11.439, 0.0, 0.0], [0.0, 11.439, 0.0], [0.0, 0.0, 11.439]], "sites_fractional": [["Ga", 0.093, 0.3178, 0.0651], ["O", 0.313, 0.387, 0.319], ["O", 0.1855, 0.3555, 0.9329], ["O", 0.1515, 0.1775, 0.1102], ["O", 0.2213, 0.7816, 0.4012], ["O", 0.3377, 0.9866, 0.5257], ["O", 0.7918, 0.8401, 0.6138], ["Al", 0.2699, 0.7302, 0.7396], ["O", 0.4096, 0.4442, 0.8901], ["O", 0.7109, 0.4303, 0.5795], ["O", 0.3085, 0.1172, 0.2815], ["O", 0.2734, 0.5601, 0.0379], ["O", 0.0946, 0.4512, 0.6164], ["O", 0.5559, 0.6707, 0.2701], ["Al", 0.6423, 0.144, 0.4474], ["O", 0.6243, 0.7849, 0.7991], ["Al", 0.459, 0.2653, 0.0803], ["Al", 0.8382, 0.0718, 0.8882], ["Ga", 0.4925, 0.4858, 0.0246], ["Al", 0.9633, 0.5086, 0.5768], ["O", 0.0168, 0.5497, 0.9497], ["Al", 0.8491, 0.6919, 0.3077], ["Al", 0.2851, 0.2454, 0.3631], ["Al", 0.4341, 0.0544, 0.0007], ["Al", 0.7637, 0.4063, 0.4338], ["Ga", 0.2689, 0.719, 0.041], ["Al", 0.9265, 0.6126, 0.8468], ["O", 0.9339, 0.3483, 0.0619], ["O", 0.3472, 0.2334, 0.505], ["Al", 0.6459, 0.6479, 0.873], ["Al", 0.9707, 0.5032, 0.0888], ["Al", 0.8262, 0.1214, 0.3274], ["O", 0.8052, 0.9239, 0.94], ["O", 0.9111, 0.2293, 0.2483], ["Al", 0.362, 0.9384, 0.6672], ["Ga", 0.9889, 0.2737, 0.3881], ["Al", 0.4403, 0.106, 0.5356], ["O", 0.1724, 0.763, 0.1612], ["O", 0.3172, 0.2924, 0.741], ["O", 0.7093, 0.0468, 0.7846], ["Al", 0.2348, 0.9161, 0.8984], ["O", 0.8727, 0.6033, 0.1619], ["Al", 0.2009, 0.5523, 0.6247], ["O", 0.7931, 0.6467, 0.9237], ["Al", 0.8663, 0.1951, 0.0979], ["O", 0.8452, 0.826, 0.2031], ["Al", 0.0944, 0.0558, 0.0247], ["O", 0.729, 0.2565, 0.3888], ["O", 0.3028, 0.9831, 0.0121], ["O", 0.0005, 0.7423, 0.3232], ["Al", 0.8206, 0.7229, 0.0664], ["Al", 0.3416, 0.3519, 0.5991], ["O", 0.0715, 0.9818, 0.1674], ["Al", 0.2686, 0.4809, 0.186], ["Al", 0.0236, 0.8262, 0.1758], ["O", 0.7558, 0.1753, 0.9826], ["O", 0.5768, 0.9063, 0.5626], ["O", 0.1359, 0.005, 0.3831], ["O", 0.1132, 0.4503, 0.1617], ["Al", 0.0406, 0.029, 0.501], ["O", 0.9614, 0.78, 0.0299], ["O", 0.6777, 0.7965, 0.0719], ["Al", 0.7255, 0.9243, 0.1666], ["Al", 0.2654, 0.9294, 0.4069], ["O", 0.3134, 0.5984, 0.2848], ["O", 0.1057, 0.1109, 0.6091], ["O", 0.8863, 0.5352, 0.7127], ["O", 0.5073, 0.1003, 0.3896], ["Al", 0.3801, 0.5067, 0.3924], ["Al", 0.5856, 0.1164, 0.7298], ["O", 0.7875, 0.0662, 0.1859], ["O", 0.3959, 0.7591, 0.1271], ["O", 0.7358, 0.0243, 0.4175], ["O", 0.0227, 0.8783, 0.5436], ["O", 0.5582, 0.6209, 0.9959], ["Al", 0.9278, 0.7856, 0.6315], ["O", 0.5727, 0.246, 0.815], ["O", 0.2673, 0.7663, 0.8909], ["Al", 0.6802, 0.2892, 0.9212], ["O", 0.2557, 0.5714, 0.7703], ["Al", 0.4606, 0.3452, 0.7887], ["O", 0.5857, 0.3452, 0.0311], ["O", 0.9624, 0.7544, 0.7834], ["Al", 0.6637, 0.9185, 0.8714], ["O", 0.2284, 0.9263, 0.744], ["O", 0.0914, 0.9239, 0.9398], ["O", 0.3947, 0.3985, 0.124], ["Al", 0.9529, 0.8671, 0.8969], ["O", 0.9194, 0.3991, 0.4649], ["Al", 0.7548, 0.457, 0.7274], ["O", 0.5841, 0.1685, 0.5838], ["O", 0.163, 0.1195, 0.8739], ["Al", 0.1512, 0.0941, 0.2517], ["O", 0.5273, 0.5031, 0.4365], ["O", 0.6292, 0.545, 0.7562], ["Al", 0.4566, 0.0256, 0.2606], ["O", 0.4784, 0.404, 0.6493], ["O", 0.1333, 0.2334, 0.3438], ["O", 0.5749, 0.9233, 0.2124], ["O", 0.9543, 0.1142, 0.9958], ["O", 0.3628, 0.9024, 0.294], ["O", 0.4071, 0.7916, 0.6895], ["O", 0.9362, 0.1251, 0.4404], ["O", 0.3057, 0.4874, 0.5313], ["Al", 0.6288, 0.6397, 0.398], ["Al", 0.0807, 0.7523, 0.4614], ["O", 0.5383, 0.9811, 0.9257], ["Al", 0.3003, 0.7572, 0.2612], ["Al", 0.2591, 0.2345, 0.8723], ["O", 0.7763, 0.3681, 0.842], ["Al", 0.7142, 0.8859, 0.4918], ["O", 0.4826, 0.1237, 0.1345], ["O", 0.9459, 0.9993, 0.7909], ["O", 0.9712, 0.6592, 0.5367], ["Al", 0.5642, 0.7838, 0.6517], ["O", 0.7346, 0.7651, 0.3941], ["O", 0.1839, 0.7034, 0.6115], ["Ga", 0.0911, 0.0486, 0.7477], ["Al", 0.574, 0.5117, 0.5933], ["Al", 0.2579, 0.49, 0.9018], ["O", 0.7601, 0.5496, 0.3721], ["O", 0.5891, 0.6634, 0.559], ["Al", 0.5464, 0.769, 0.1573], ["O", 0.3871, 0.2029, 0.9541], ["O", 0.441, 0.0637, 0.7014]]}, "structure_after_r2scan": {"lattice_angstrom": [[11.845, -0.095, -0.004], [-0.095, 11.25, -0.109], [-0.004, -0.109, 11.315]], "sites_fractional": [["Ga", 0.1083, 0.3188, 0.0611], ["O", 0.3105, 0.3868, 0.3175], ["O", 0.2029, 0.3552, 0.9342], ["O", 0.1532, 0.1767, 0.1116], ["O", 0.1985, 0.7827, 0.3926], ["O", 0.3373, 0.983, 0.5257], ["O", 0.7981, 0.8395, 0.6151], ["Al", 0.2843, 0.7144, 0.7403], ["O", 0.4339, 0.4515, 0.897], ["O", 0.708, 0.433, 0.5744], ["O", 0.3064, 0.1196, 0.2833], ["O", 0.2836, 0.5577, 0.0374], ["O", 0.0891, 0.4546, 0.6064], ["O", 0.5592, 0.6598, 0.2537], ["Al", 0.6398, 0.1396, 0.4589], ["O", 0.6199, 0.7866, 0.8018], ["Al", 0.4662, 0.2627, 0.0876], ["Al", 0.8382, 0.067, 0.8845], ["Ga", 0.5111, 0.4884, 0.0405], ["Al", 0.9632, 0.5126, 0.5694], ["O", 0.007, 0.5565, 0.9496], ["Al", 0.8257, 0.6876, 0.2986], ["Al", 0.28, 0.2472, 0.369], ["Al", 0.4381, 0.0511, 0.9926], ["Al", 0.7621, 0.4049, 0.4288], ["Ga", 0.2759, 0.7186, 0.0363], ["Al", 0.9234, 0.6099, 0.8404], ["O", 0.9541, 0.3421, 0.0583], ["O", 0.348, 0.2329, 0.5079], ["Al", 0.649, 0.6528, 0.8741], ["Al", 0.9846, 0.4982, 0.0887], ["Al", 0.8177, 0.1198, 0.3301], ["O", 0.8102, 0.9173, 0.9359], ["O", 0.8988, 0.2338, 0.2479], ["Al", 0.3525, 0.9427, 0.6712], ["Ga", 0.9869, 0.2759, 0.3817], ["Al", 0.4409, 0.1067, 0.5411], ["O", 0.1773, 0.7547, 0.1575], ["O", 0.329, 0.2966, 0.7495], ["O", 0.7147, 0.0475, 0.7902], ["Al", 0.2293, 0.9137, 0.8944], ["O", 0.8861, 0.5885, 0.164], ["Al", 0.2004, 0.5476, 0.6216], ["O", 0.7938, 0.6492, 0.922], ["Al", 0.8752, 0.1988, 0.095], ["O", 0.7709, 0.7782, 0.1776], ["Al", 0.0905, 0.0573, 0.0242], ["O", 0.7242, 0.252, 0.392], ["O", 0.3163, 0.9694, 0.0008], ["O", 0.9741, 0.7673, 0.3043], ["Al", 0.8403, 0.7006, 0.0645], ["Al", 0.3507, 0.3525, 0.6055], ["O", 0.082, 0.9811, 0.1679], ["Al", 0.2773, 0.4811, 0.1852], ["Al", 0.0448, 0.8263, 0.17], ["O", 0.7655, 0.1794, 0.9858], ["O", 0.5827, 0.9106, 0.5733], ["O", 0.1357, 0.0109, 0.3874], ["O", 0.1244, 0.4546, 0.1592], ["Al", 0.0377, 0.0389, 0.501], ["O", 0.9602, 0.7897, 0.0437], ["O", 0.6245, 0.8585, 0.0351], ["Al", 0.7024, 0.9216, 0.1629], ["Al", 0.2565, 0.9291, 0.4108], ["O", 0.3176, 0.6008, 0.2904], ["O", 0.098, 0.1237, 0.6126], ["O", 0.884, 0.5333, 0.7048], ["O", 0.5074, 0.0997, 0.3949], ["Al", 0.38, 0.5052, 0.3951], ["Al", 0.5782, 0.1004, 0.749], ["O", 0.7866, 0.0494, 0.1914], ["O", 0.3942, 0.7591, 0.1284], ["O", 0.7349, 0.0246, 0.428], ["O", 0.0191, 0.8857, 0.5409], ["O", 0.5727, 0.6305, 0.0086], ["Al", 0.9301, 0.7921, 0.6326], ["O", 0.5771, 0.2463, 0.8225], ["O", 0.2593, 0.7611, 0.8856], ["Al", 0.6845, 0.2891, 0.9259], ["O", 0.2717, 0.5548, 0.7661], ["Al", 0.4734, 0.3461, 0.7921], ["O", 0.5934, 0.3428, 0.0424], ["O", 0.9617, 0.7536, 0.7842], ["Al", 0.6598, 0.918, 0.8908], ["O", 0.2216, 0.9378, 0.7424], ["O", 0.0927, 0.9197, 0.9426], ["O", 0.4061, 0.4012, 0.1296], ["Al", 0.9527, 0.8697, 0.8996], ["O", 0.9138, 0.4033, 0.457], ["Al", 0.753, 0.4572, 0.724], ["O", 0.5819, 0.1624, 0.5967], ["O", 0.1634, 0.1211, 0.8806], ["Al", 0.1562, 0.0964, 0.2533], ["O", 0.5233, 0.5023, 0.4338], ["O", 0.6341, 0.5474, 0.7558], ["Al", 0.457, 0.0185, 0.2667], ["O", 0.484, 0.4052, 0.651], ["O", 0.1307, 0.2382, 0.345], ["O", 0.5679, 0.9122, 0.234], ["O", 0.9537, 0.1054, 0.9989], ["O", 0.3548, 0.9005, 0.3006], ["O", 0.4066, 0.7979, 0.6968], ["O", 0.935, 0.1261, 0.4345], ["O", 0.3074, 0.4822, 0.5338], ["Al", 0.6202, 0.6381, 0.3906], ["Al", 0.0568, 0.7666, 0.4388], ["O", 0.5357, 0.0112, 0.8867], ["Al", 0.2981, 0.756, 0.2615], ["Al", 0.2692, 0.2283, 0.8747], ["O", 0.7727, 0.3778, 0.847], ["Al", 0.7138, 0.8849, 0.5009], ["O", 0.4847, 0.1136, 0.1346], ["O", 0.9518, 0.9989, 0.7912], ["O", 0.973, 0.6652, 0.5274], ["Al", 0.5573, 0.7877, 0.6573], ["O", 0.7273, 0.7627, 0.3986], ["O", 0.1947, 0.7003, 0.6208], ["Ga", 0.0925, 0.0513, 0.7482], ["Al", 0.5757, 0.513, 0.5915], ["Al", 0.2863, 0.4824, 0.9011], ["O", 0.7497, 0.5466, 0.3617], ["O", 0.5806, 0.6667, 0.559], ["Al", 0.5428, 0.764, 0.1425], ["O", 0.39, 0.2024, 0.9608], ["O", 0.4295, 0.0717, 0.7018]]}, "run_times": ["r²SCAN and HSE06 on the channel's crystal in our DFT code (8 atoms): 8 s on 16 vCPUs (Intel Xeon).", "melt and quench of the insulator on the channel with PET-MAD, 10 runs (295 atoms): 742 to 1,776 s each on 16 vCPUs (AMD EPYC, Intel Xeon).", "r²SCAN relaxation of the stack in our DFT code, 10 runs (391 atoms): 136 to 363 s each on 16 vCPUs (AMD EPYC, Intel Xeon).", "melt, quench and vibrations of the glass with PET-MAD, on its energy's gradient, 6 runs (125 atoms): 6,760 to 6,919 s each on 4 vCPUs (AMD EPYC).", "r²SCAN relaxation of the glass in our DFT code, 6 runs (125 atoms): 109 to 301 s each on 16 vCPUs (AMD EPYC).", "levels of the glass in our DFT code, once with HSE06 and twice with dielectric-dependent PBE0, 6 runs (125 atoms): 171 to 451 s each on 16 vCPUs (AMD EPYC, Intel Xeon)."]}